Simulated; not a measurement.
{"formula": "Y5HgSe4", "space_group": "I4/m", "property": "electric field gradients and quadrupole couplings", "method": {"name": "r²SCAN+rVV10", "program": "dft", "known_error": "These runs use's own PAW data, which differ from the ground state's."}, "notes": ["The gradients are for atoms at rest. Vzz is the tensor's principal value of largest size. A coupling is the size of eQVzz/h, for the isotope's tabulated quadrupole moment Q (Stone, IAEA, INDC(NDS)-0833, 2021). A site's number counts its element's sites in the structure's order.", "Spin–orbit coupling is left out, which can move the gradients at and beside Hg. In our tests it moved some heavy elements' by next to nothing, and Bi's in Bi₂Se₃ by over half.", "We haven't compared a gradient at Hg with measurement, so the known error doesn't cover it."], "caution": "Some of these results are doubtful; see the notes after them.", "structure": {"cell": {"a": 9.199, "c": 5.816}, "sites": [["Y", "2a", 0, 0, 0], ["Y", "8h", 0.2005, 0.3997, 0], ["Hg", "2b", 0, 0, 0.5], ["Se", "8h", 0.0985, 0.6973, 0]], "relaxed_in": "r²SCAN+rVV10", "starting_structure": "a calculated one from the Alexandria database"}, "values": {"sites": {"Y1": {"Vzz_1e21_V_per_m2": -8.49, "asymmetry": 0.0}, "Y2": {"Vzz_1e21_V_per_m2": -5.08, "asymmetry": 0.04}, "Hg": {"Vzz_1e21_V_per_m2": 1.08, "asymmetry": 0.0, "Vzz_axis": "along c (towards a neighbouring Y)", "isotope": "201Hg", "quadrupole_coupling_size_MHz": 10.1, "highest_NQR_line_MHz": 5.03}, "Se": {"Vzz_1e21_V_per_m2": -2.17, "asymmetry": 0.66}}}, "ground_state": {"method": "r²SCAN+rVV10", "program": "dft", "energy_above_hull_meV_per_atom": 0, "magnetic_order": "none"}, "notes_on_the_results": {"notes": ["At Hg, a coarser mesh of k-points changes the gradient by 10%.", "At Y1, Y2 and Se, a coarser mesh of k-points may change the gradient by up to a quarter, or by 0.04 × 10²¹ V/m² where it is small."]}, "run_times": {"this_property": ["r²SCAN+rVV10 single point with electric field gradients (10 atoms, 2,048 k-points): 44 s on 16 vCPUs (Intel Xeon).", "r²SCAN+rVV10 single point with electric field gradients on a coarser k-mesh as a check (10 atoms, 768 k-points): 68 s on 4 vCPUs (Intel Xeon).", "Together these used 16 vCPU-minutes."]}}